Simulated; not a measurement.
{"formula": "CoAs2", "space_group": "P2_1/c", "property": "point defect", "of": {"defect": "Co vacancy"}, "method": {"name": "HSE06 supercell at one k-point, with the atoms held where r²SCAN left them after a search in PBEsol, and corrected for its size", "program": "VASP 6.6.1, with our DFT code for the band gap and the permittivities, and pydefect 0.10.1 for the correction", "known_error": "This sort of defect wasn't checked systematically, but donors' levels deeper than 0.1 eV were 0.3 eV from measured ones on average, and anion vacancies' 0.5 eV."}, "notes": ["Charges from +3 to −3 were calculated, in a supercell of 72 atoms whose images lie 10.7 Å apart. There, at one mean-value k-point, away from Γ, VASP relaxed 15 defect structures with PBEsol, and then, with r²SCAN, the best at each charge that the defect held. A relaxation stops, often at its first step in the second functional, once it is predicted to gain under 4 meV more in the first or 8 meV in the second, and that gain is counted. One that runs out of steps may have up to 50 meV left. The size correction (after Kumagai and Oba) uses a static permittivity of 32 to 39 by axis, from our DFT code's perturbation theory with r²SCAN. That functional gives this crystal a direct gap of only 0.30 eV, so the permittivity is a rough one, from a coarse k-mesh that avoids the points of high symmetry.", "HSE06 may make the gap of a non-magnetic compound of Co far too wide, as it does pyrite's by over 1 eV, so levels may lie nearer one edge or both than is given."], "caution": "Some of these results are doubtful; see the notes after them.", "structure": {"cell": {"a": 5.886, "b": 5.847, "c": 5.937, "beta": 115.78}, "sites": [["Co", "4e", 0.2286, 0.0012, 0.2157], ["As", "4e", 0.1571, 0.1344, 0.8259], ["As", "4e", 0.3459, 0.6324, 0.1335]], "relaxed_in": "r²SCAN", "starting_structure": "a measured one from the Crystallography Open Database"}, "values": {"host_band_gap_eV": 0.28, "further_charges_may_be_stable": true}, "ground_state": {"method": "r²SCAN", "program": "our DFT code", "energy_above_hull_meV_per_atom": 0, "magnetic_order": "none"}, "notes_on_the_results": {"notes": ["VASP then ran HSE06 on five of the defect's structures and on the perfect cell, with the atoms held. Those are the states that were stable in r²SCAN or might become so, and the hybrid hasn't tested any other charge. The valence-band top is the perfect cell's highest level, moved by r²SCAN's step from its k-point to the true top, and the gap of 0.3 eV is HSE06's by our DFT code.", "A carrier that is widely spread in r²SCAN isn't shown to be localised in the hybrid. In so small a cell its exchange with itself and the size correction then make its level too deep, so that isn't settled.", "As the Fermi level rises through the gap, the defect's charge goes from +1 to 0. (+1/0) isn't settled, and came out 0.14 eV above the valence-band top and 0.14 eV below the conduction-band bottom. No negative state was found to be stable in the gap (though the crossing (0/−1) lies only 0.10 eV inside the conduction band).", "Counting from the valence-band top, the study from r²SCAN's energies, in the same gap, has (+1/0) shallow, under 0.01 eV from the conduction-band bottom by a hydrogen-like model.", "At a charge of +1, its 6 nearest As (at first 2.30 to 2.40 Å away) move by under 0.05 Å on average, and its nearest Co (at first 2.79 Å away) moves by under 0.05 Å on average. At a charge of 0, with one unpaired electron and 34% of the atoms' spin on three Co, its 6 nearest As (at first 2.30 to 2.40 Å away) move by up to 0.1 Å outwards and 0.2 Å inwards, and its nearest Co (at first 2.79 Å away) moves about 0.05 Å inwards.", "The study in r²SCAN has these doubts, which the hybrid hasn't tested. Two or more of the vacancy's holes can bond the anions around it in many ways, and the search began from few of those. In our tests on cations' vacancies a wider one lowered some states by over 1 eV, and changed the stable charges of 25 of 38, mostly by adding a positive one low in the gap. So at the charges that hold that many holes the energy may be too high, and a stable charge or a level may be missing or wrong.", "The remaining notes are on the crystal's structure and ground state.", "In r²SCAN, a gap as narrow as this crystal's is often half the real one, or less."]}, "run_times": {"this_property": ["Our DFT code, r²SCAN single point (12 atoms, 48 k-points): 10 s on 4 vCPUs (AMD EPYC).", "Our DFT code, HSE06 single point with band energies, 2 runs (12 atoms, 96 k-points): 3.5 min (bands at 5 k-points) and 4.3 min (bands at 7 k-points) on 16 vCPUs (AMD EPYC).", "Our DFT code, r²SCAN single point with band energies (12 atoms, 5×5×5 k-mesh, bands at 4 k-points): 11 s on 4 vCPUs (AMD EPYC).", "Our DFT code, r²SCAN DFPT permittivity and Born charges with their ground state (12 atoms, 48 k-points): 5.2 min on 16 vCPUs (AMD EPYC).", "Our DFT code, r²SCAN DFPT Γ-point phonons with their ground state (12 atoms, 48 k-points): 21 min on 16 vCPUs (AMD EPYC).", "pydefect, finite-size charge corrections, 21 runs: 2 to 3 s each on 4 vCPUs, summing to 58 s.", "Its runs, timed or not, include those on the perfect crystal, and the semilocal search for the defect's structures."]}}